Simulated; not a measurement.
{"formula": "K3TlU2Te6", "space_group": "C2/m", "property": "effective masses", "method": {"name": "r²SCAN+rVV10 without spin–orbit coupling or phonons, as the bare bands' conductivity masses, averaged over each edge's carriers at 300 K", "program": "The DFT code and BoltzTraP2 26.3.1"}, "notes": ["A carrier's mass is the harmonic mean over directions.", "The distance to the next band is the least at one k-point, among the states within 0.1 eV of the edge.", "The masses are averaged over magnetic domains.", "The moments are held in their order, which a real crystal may have lost at 300 K. Another order, even of nearly the same energy, can halve or double a heavy mass.", "Values are capped at 50 mₑ. A heavier mass is only rough, and the interpolation's noise can make it far too light.", "In reality an actinide's 5f bands are much changed by spin–orbit coupling and by correlation, which are left out, so the figures for any edge that is made of them are only a rough guide.", "The remaining notes are on the crystal's structure and ground state.", "A partly filled 5f shell has several states in r²SCAN, and a calculation can end in one that is up to 0.1 eV per atom above the lowest, with another gap and another ranking of the magnetic orders.", "The ground state's moments on uranium are the spins alone, without the orbital moments that spin–orbit coupling brings. The real moments on uranium, and their order, may be quite different, or they may vanish.", "r²SCAN+rVV10 can choose the wrong magnetic order, or give one to a crystal that really has none."], "caution": "Some of these results are doubtful; see the notes after them.", "values": {"electron_mass_mₑ": 46, "electron_masses_by_direction_mₑ": {"along b": 29, "at 23° from the normal to the ab plane": 44, "along [10−1]": "over 50"}, "electron_density_of_states_mass_mₑ": 12, "effective_density_of_conduction_states_at_300_K_per_cm3": 1.1e+21, "distance_to_the_next_conduction_band_of_its_spin_eV": 0.2, "hole_mass_mₑ": 2.2, "hole_masses_by_direction_mₑ": {"at 3° from c": 1.2, "along b": 2.1, "at 3° from the normal to the bc plane": 19}, "hole_density_of_states_mass_mₑ": 3.0, "effective_density_of_valence_states_at_300_K_per_cm3": 1.3e+20, "distance_to_the_next_valence_band_of_its_spin_eV": 0.09}, "structure": {"cell": {"a": 20.557, "b": 4.596, "c": 9.747, "beta": 103.91}, "sites": [["K", "2a", 0, 0, 0], ["K", "4i", 0.3462, 0, 0.6601], ["Tl", "2c", 0, 0, 0.5], ["U", "4i", 0.3321, 0, 0.1665], ["Te", "4i", 0.1723, 0, 0.6252], ["Te", "4i", 0.1759, 0, 0.0627], ["Te", "4i", 0.4782, 0, 0.2408]], "relaxed_in": "r²SCAN+rVV10", "starting_structure": "a calculated one from the Alexandria database"}, "ground_state": {"method": "r²SCAN+rVV10", "program": "dft", "energy_above_hull_meV_per_atom": 24, "magnetic_order": "antiferromagnetic"}, "notes_on_the_results": {"notes": ["Electrons: 29.4 mₑ along b, 44.3 at 23° from the normal to the ab plane and 120 along [10−1], with a harmonic mean of 46.4. Their density-of-states mass, with all bands and valleys, is 12.3 mₑ. At the edge's own wavevector, the next band of its spin lies 0.28 eV higher. Among the states within 0.1 eV of the edge, that vertical distance falls to about 0.20 eV.", "The gap of these bands, 0.49 eV, is well under HSE06's, 1.11, so their edges may be other states than the real ones, or have other shapes.", "The magnetic cell is twice as large as the crystal's primitive cell. That folds the bands, so the next band can be the same one, brought from another wavevector.", "The remaining notes are on the crystal's structure and ground state.", "In its magnetic order, a distortion strains the crystal by up to 0.4% and shifts atoms by up to 0.01 Å, which is averaged out in the structure that is given.", "The ground state's band edges weren't searched for again with spin–orbit coupling, so its gap with that may be too wide.", "In r²SCAN+rVV10, a gap as narrow as this crystal's is often half the real one, or less."], "on_the_method": {"known_error": "We have no test on magnets or on bands as narrow as its electrons', whose masses depend strongly on the functional, and whose real carriers often hop as small polarons."}}, "run_times": {"this_property": ["r²SCAN+rVV10 single point with band energies, 5 runs (24 atoms, 60 k-points, spin-polarised): from 80 s (bands at 37 k-points) to 9.6 min (bands at 320 k-points) on 16 vCPUs, summing to 29 min.", "BoltzTraP2, band interpolation and Boltzmann transport (24 atoms, 22 bands, 553 irreducible k-points): 6 s on 4 vCPUs (AMD EPYC).", "Together these used 7.8 vCPU-hours."]}}